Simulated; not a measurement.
{"step": "SiHN(CH3)2* → N(CH3)2* + SiH*", "face": "C54-TiSi₂(131)", "about": "Part of a network of reactions for the thermal atomic layer deposition of TiSi2 on itself. The slab was cut from the crystal at rev-vdW-DF2's lattice (a = 4.805, b = 8.267, c = 8.541 Å), and is 7.5 Å thick, with its lowest 50% of atoms held and Si and Ti outermost. In rev-vdW-DF2 its surface energy is 10% above that of the lowest face that was tried, (111), at chemical potentials midway between those of the film's equilibria with its two neighbouring solids. In rev-vdW-DF2's tests of this slab with Cl, CO and an adatom, a finer k-mesh than the energies' moved an energy of adsorption by up to 0.01 eV (0.8%), a wider cell (where the site was the same) by 0.008 eV (0.5%), and more held layers by 0.01 eV (0.7%), where the percentages are of those energies' mean size. By rev-vdW-DF2's static energies this ending would take up more Si even at the film's Si-poor limit, so a lone fragment here binds to a face that would probably be partly covered. The film is taken to be this form of the crystal, though it may grow in another, or be amorphous.", "method": "Plane-wave PAW DFT in our DFT code. rev-vdW-DF2 made the structures and vibrations, from starts that learned potentials proposed, and r²SCAN+rVV10, optB88-vdW and RPBE are single points on those structures. optB88-vdW is close kin to rev-vdW-DF2, so their agreement shows little, and RPBE has no dispersion, so it binds large fragments too weakly. A star marks what is adsorbed. Each fragment is alone in its cell on a clean face, where a film that grows is crowded and rough. Energies are electronic, with no zero-point energy unless they say so. The slab is Ti24Si48, with its lowest 36 atoms held, in a cell of 1.11 nm² by 25 Å, with a dipole correction. Its k-mesh is 2×2 shifted for structures and 3×3 shifted for energies, which are extrapolated from a Gaussian smearing of 0.2 eV. Each energy had a search for lower electronic states. rev-vdW-DF2's also tested for a magnet, and the other methods have spin only where it found one. Wavenumbers are with the slab held still, so by the reduced mass the stretch of a bond to one of its atoms is too low, by up to about half where that atom is much the lighter. Reactants and products are each at their lowest found, and apart, from runs that aren't among those timed here. Atoms count as bonded within 1.22 times the sum of their covalent radii plus 0.1 Å, and hollows of different stacking aren't told apart.", "search": "The learned potential PET-MAD began 18 scans and 40 guesses with the bonds half made, and refined the lowest, which it also tried at 24 other places. Another learned potential climbed from 32 copies of the lowest tops. DFT tried 2 of the lowest paths, and a lower one may exist. Moves between sites and conformers are taken to be faster than the step. One calculator jumped between all these structures, which is the likely cause of any warning on its trajectory's energy.", "known_errors": ["Against 15 barriers of small molecules on Ru, Rh, Ir and NiAl, derived from measurements (three are those of functionals that match molecular beams, one of them RPBE), the mean absolute error was 0.41 eV (46% of the mean size) in rev-vdW-DF2, 0.50 (55%) in r²SCAN+rVV10, 0.35 (39%) in optB88-vdW and 0.16 (18%) in RPBE. On average rev-vdW-DF2 put the 7 from the gas 0.56 eV (77%) too low, the 5 splittings on the surface 0.29 eV (31%) too low and the 3 recombinations 0.28 eV (22%) too high. In rev-vdW-DF2, 29 differences between them of over 0.2 eV (0.87 on average) were 58% off, and 86% had the right sign. So rev-vdW-DF2 missed our pass mark (0.2 eV and 25%, with differences under 50% off and 85% right in sign). RPBE met it. Trends between faces are barely tested. No measured case had a halogen, a precursor or a large ligand, or was on Mo or a silicide.", "A random 162 steps were searched again on PET-MAD alone, about three times as hard and from another seed. In rev-vdW-DF2 its top was over 0.1 eV lower (about 14% of a typical barrier) in 24, and that much higher in 11. Only 10 of the lower ones were converged saddles that lead to the products, and those were at most 0.5 eV lower.", "As a test of the program alone, VASP made r²SCAN+rVV10 single points on the same structures for 1099 steps of smaller fragments without spin. Its barriers differed from our DFT code's by a mean 0.004 eV (0.6% of their mean size), and by at most 0.03."], "outcome": "The top is a saddle that was converged on DFT's forces, with a negative curvature along its mode. DFT relaxations from its two sides gave the structures before and after it. Those could stop at 0.05 eV/Å, so either may be a shelf and no true minimum.", "top_above_the_reactants_eV": {"rev-vdW-DF2": 0.27, "r²SCAN+rVV10": 0.31, "optB88-vdW": 0.24, "RPBE": 0.22, "range": "0.09 eV, 35% of their mean size (0.07 eV without RPBE)"}, "reaction_energy_eV": {"rev-vdW-DF2": 0.1, "r²SCAN+rVV10": 0.25, "optB88-vdW": 0.05, "RPBE": -0.01, "range": "0.26 eV, 254% of their mean size (0.20 eV without RPBE)", "signs": "too near zero to tell"}, "rates": {"about": "By transition-state theory, at kT/h over the highest in free energy of the top and the two sides, with no tunnelling, diffusion or count of equivalent paths. Where two fragments meet, a constant is per site, and is to be multiplied by both coverages. The adsorbate's atoms vibrate harmonically on a rigid slab, with imaginary modes and those under 50 cm⁻¹ raised to that, which understates the entropy of what is loosely bound.", "°C": [200, 300, 400], "forward": {"rev-vdW-DF2_zero_point_change_to_the_top_eV": -0.03, "rev-vdW-DF2_prefactor_over_the_top_at_300_°C_per_s": "1.7e+13", "log10_rate_constant_per_s": {"rev-vdW-DF2": [10.6, 11.1, 11.5], "r²SCAN+rVV10": [10.2, 10.8, 11.2], "optB88-vdW": [11.0, 11.4, 11.7], "RPBE": [11.1, 11.5, 11.8], "range": [0.9, 0.7, 0.6], "range_without_RPBE": [0.8, 0.6, 0.5]}}, "backward": {"rev-vdW-DF2_zero_point_change_to_the_top_eV": 0.04, "rev-vdW-DF2_prefactor_over_the_top_at_300_°C_per_s": "5.7e+11", "log10_rate_constant_per_s": {"rev-vdW-DF2": [9.6, 10.0, 10.3], "r²SCAN+rVV10": [10.7, 10.9, 11.0], "optB88-vdW": [9.4, 9.8, 10.1], "RPBE": [8.9, 9.4, 9.7], "range": [1.8, 1.5, 1.3], "range_without_RPBE": [1.3, 1.1, 0.9]}}}, "in_rev-vdW-DF2": {"apart": {"SiHN(CH3)2*": "N to 1 Ti; Si to 3 Si and 2 Ti; H to 1 Ti", "N(CH3)2*": "N to 1 Ti", "SiH*": "Si to 3 Si and 2 Ti; H to 1 Ti"}, "along_the_path": {"before": {"eV_against_the_top_on_the_structures_mesh": -0.18, "parting_N5–Si10_Å": 1.89, "bonded": "N to 1 Ti; Si to 3 Si and 2 Ti"}, "top": {"eV_against_the_top_on_the_structures_mesh": 0.0, "parting_N5–Si10_Å": 2.37, "bonded": "N to 1 Ti; Si to 3 Si and 2 Ti"}, "after": {"eV_against_the_top_on_the_structures_mesh": -0.08, "parting_N5–Si10_Å": 2.99, "bonded": "N to 1 Ti; Si to 3 Si and 2 Ti"}}, "at_the_top": {"bonds_to_the_slab_Å": {"N5–Ti(s)": [2.01], "Si10–Si(s)": [2.35, 2.41, 2.57], "Si10–Ti(s)": [2.72, 2.91]}, "own_bonds_Å": {"C1–N5": 1.46, "N5–C6": 1.46, "N5–Si10": 2.37, "Si10–H11": 1.5}, "bader_charge_e": -0.47, "bader_charges_e": {"C1": 0.31, "N5": -1.15, "C6": 0.31, "Si10": 0.62}, "work_function_eV": {"clean": 4.38, "with_it": 4.04}, "d_band_centre_of_the_bonded_atoms_when_clean_eV": 0.95, "largest_move_of_a_slab_atom_Å": 0.17, "wavenumbers_cm-1": "137i 64 125 134 197 203 207 252 266 302 335 447 490 709 913 1018 1057 1102 1110 1208 1380 1402 1412 1425 1429 1443 2050 2872 2875 2928 2932 2996 3009", "structure_Å": "C1 0.00 0.00 2.86; H2 -0.75 -0.23 3.65; H3 0.97 0.21 3.36; H4 0.12 -0.89 2.23; N5 -0.42 1.16 2.07; C6 -0.67 2.30 2.95; H7 -1.02 3.17 2.37; H8 0.26 2.58 3.47; H9 -1.44 2.06 3.71; Si10 -2.51 0.57 1.12; H11 -2.91 0.45 2.57; Ti(s) -0.12 1.35 0.09; Si(s) -1.51 -0.69 -0.67; Si(s) -4.45 0.60 -0.56; Si(s) -2.76 2.59 -0.06; Ti(s) -3.73 -1.78 -0.08"}}, "run_times": ["a search for a fragment's poses with the learned potential PET-MAD (83 atoms): 500 s on 16 vCPUs (AMD EPYC).", "a search for a step's saddles with the learned potential PET-MAD (83 atoms): 1,275 s on 16 vCPUs (Intel Xeon).", "rev-vdW-DF2 search for a saddle and its ends in our DFT code, with the learned potential PET-MAD choosing the steps (83 atoms): 258 s on 16 vCPUs (AMD EPYC).", "rev-vdW-DF2 relaxation of a slab in our DFT code (72 atoms): 31 s on 16 vCPUs (AMD EPYC).", "rev-vdW-DF2 single point on a slab in our DFT code, with a search for lower electronic states, 3 runs (72 to 83 atoms): 14 to 344 s each on 16 vCPUs (AMD EPYC).", "r²SCAN+rVV10 single point on a slab in our DFT code, with a search for lower electronic states, 2 runs (72 to 83 atoms): 104 to 157 s each on 16 vCPUs (AMD EPYC).", "optB88-vdW single point on a slab in our DFT code, with a search for lower electronic states, 2 runs (72 to 83 atoms): 31 to 62 s each on 16 vCPUs (AMD EPYC, Intel Xeon).", "RPBE single point on a slab in our DFT code, with a search for lower electronic states, 2 runs (72 to 83 atoms): 27 to 40 s each on 16 vCPUs (AMD EPYC, Intel Xeon).", "searches for saddles and their ends with a learned potential, and not DFT (83 atoms): 22 s on one shared H100.", "rev-vdW-DF2 force constants of an adsorbate by finite differences in our DFT code, 2 runs (83 atoms): 358 to 476 s each on 16 vCPUs (AMD EPYC, Intel Xeon)."]}